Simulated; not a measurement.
{"formula": "Ag2Mn3S6", "space_group": "C2/m", "property": "plasma frequency and Fermi velocity", "method": {"name": "r²SCAN", "program": "The DFT code and BoltzTraP2 26.3.1", "known_error": "In our tests on 28 metals, its plasma frequencies missed the measured ones by 13% in the median and were mostly too high, most of all in the magnets Fe and FeSn, at 1.7 and 2.6 times the measured."}, "notes": ["BoltzTraP2 interpolated the bands from 848 irreducible k-points. The sums over the Fermi surface are at 300 K, without spin–orbit coupling. The plasma frequency is Drude's, unscreened. All electrons are taken to have one mean free path λ, which isn't calculated. Correlations that make electrons heavier are left out.", "These are the figures of the magnetic order that is given, and can change much with that order.", "The remaining notes are on the crystal's structure and ground state.", "Without a U, r²SCAN can turn an insulating sulfide or selenide with moments into a metal, as r²SCAN did GaV₄S₈ in our tests, though most such metals had no gap in HSE06 either.", "r²SCAN can give a metal moments that are too large, or that the real one lacks, and can choose the wrong order."], "structure": {"cell": {"a": 6.22, "b": 10.388, "c": 6.614, "beta": 104.54}, "sites": [["Ag", "4g", 0, 0.1653, 0], ["Mn", "2c", 0, 0, 0.5], ["Mn", "4h", 0, 0.3322, 0.5], ["S", "4i", 0.2775, 0, 0.3038], ["S", "8j", 0.2048, 0.1673, 0.7162]], "relaxed_in": "r²SCAN", "starting_structure": "a calculated one from the Alexandria database"}, "values": {"plasma_frequency_eV": 1.73, "rms_fermi_velocity_1e5_m_per_s": 3.81, "resistivity_times_mean_free_path_1e-16_ohm_m2": 69.9, "lowest_plasma_frequency_eV": 1.37, "highest_plasma_frequency_eV": 2.15, "resistivity_times_mean_free_path_along_best_axis_1e-16_ohm_m2": 49.7, "resistivity_times_mean_free_path_along_worst_axis_1e-16_ohm_m2": 102, "spin_polarisation_of_current_percent": 100}, "ground_state": {"method": "r²SCAN", "program": "dft", "energy_above_hull_meV_per_atom": 14, "magnetic_order": "ferromagnetic"}, "notes_on_the_results": {"notes": ["The plasma frequency is 2.15 eV at 4° from [101], 1.56 along b and 1.37 along [10−1], with a root mean square of 1.73.", "The resistivity times λ is 49.7 × 10⁻¹⁶ Ω m² along [101], 77.1 along b and 102 at 3° from [10−1], with a harmonic mean of 69.9.", "The mean plasma frequency is 1.73 eV for the majority spin and 0.00 eV for the minority spin, which add in squares. In these sums the two spins have 0.15 and 0.00 states per eV and atom. With one relaxation time, the current's spin polarisation is 100%, in favour of the majority spin."]}, "run_times": {"this_property": ["r²SCAN single point with band energies, 6 runs (11 atoms, 8×8×8 k-mesh, spin-polarised): from 38 s (bands at 112 k-points) to 48 s (bands at 320 k-points) on 16 vCPUs (AMD EPYC), summing to 4.3 min.", "BoltzTraP2, band interpolation and Boltzmann transport, 3 runs (11 atoms, 6 bands): from 3 s (112 irreducible k-points) to 5 s (848 irreducible k-points) on 4 vCPUs (AMD EPYC), summing to 12 s.", "Together these used 69 vCPU-minutes."]}}